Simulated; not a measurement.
{"formula": "Y5SbSe5", "space_group": "C2/m", "property": "orbital make-up of the electronic states", "method": {"name": "r²SCAN+rVV10, with Löwdin's projections of the states", "program": "our DFT code", "known_error": "In our tests on 61 crystals, our DFT code and VASP agreed within 0.05 eV on a centre and 1 point on a share nine times in ten, but another choice of orbitals often changes a share by 10 to 60% of itself, and typically moves a centre by 0.1 eV, or by 0.3 for an early metal's d and 0.7 for a metal's p."}, "notes": ["Our DFT code projects the states on free atoms' orbitals, made orthogonal by Löwdin's method, and our own script averages over energy, so counts and shares are approximate.", "A shell's centre is the mean energy of the middle 80% of its filled states, over all its element's atoms, and its marks are the means around their 10% and 90% points. Its count includes its share of the bonds, so a formally empty shell has one too.", "Energies are from the Fermi level, and states are counted down to −17 eV. A shell may have gaps between its marks, so its centre is a mean and needn't be a level. Weight in a distant band can pull a mark far out, and the centre too.", "Densities of states are of both spins, and are converged to about 5%, except beside narrow peaks and in dips. Those at the Fermi level are averaged over about 0.1 eV, so beside a steep edge they take in its tail.", "The rest of the states lies in shells that aren't named, such as most elements' outer s, or in no orbital, as between the atoms. Most metals' empty p shells aren't projected on, so their neighbours' counts and shares take in part of that weight.", "The d shell of Y is wide enough to take in part of the neighbours' states, so its weight in the filled states and at the Fermi level can be too high.", "These states are calculated without spin–orbit coupling, which would split Sb 5p and Se 4p."], "values": {"filled_shells": {"Y 4d": {"electrons_per_atom": 2.0, "centre_eV": null, "lower_mark_eV": null, "upper_mark_eV": -0.5}, "Sb 5s": {"electrons_per_atom": 1.4, "centre_eV": -10.27, "lower_mark_eV": -10.4, "upper_mark_eV": -9.3}, "Sb 5p": {"electrons_per_atom": 3.9, "centre_eV": -3.22, "lower_mark_eV": -5.1, "upper_mark_eV": -2.4}, "Se 4p": {"electrons_per_atom": 4.7, "centre_eV": -4.3, "lower_mark_eV": -5.5, "upper_mark_eV": -2.9}}, "states_at_the_fermi_level_per_eV_per_atom": 0.3, "mean_states_per_eV_per_atom_in_ranges_from_the_fermi_level": {"−1.5 to 0 eV": 0.12, "−0.3 to 0 eV": 0.25, "0 to 0.3 eV": 0.33, "0 to 1.5 eV": 0.52}, "shares_at_the_fermi_level_percent": {"Y 4d": 84, "Se 4p": 8, "Sb 5p": 2, "the rest": 5}, "states_at_the_fermi_level_per_eV_per_atom_of_its_element": {"Y 4d": 0.55, "Sb 5s": 0.003, "Sb 5p": 0.081, "Se 4p": 0.054}}, "structure": {"cell": {"a": 12.948, "b": 5.826, "c": 8.227, "beta": 108.24}, "sites": [["Y", "2a", 0, 0, 0], ["Y", "4i", 0.332, 0, 0.6569], ["Y", "4i", 0.3345, 0, 0.1784], ["Sb", "2b", 0, 0.5, 0], ["Se", "2d", 0, 0.5, 0.5], ["Se", "4i", 0.1644, 0, 0.3351], ["Se", "4i", 0.1708, 0, 0.8375]], "relaxed_in": "r²SCAN+rVV10", "starting_structure": "a calculated one from the Alexandria database"}, "ground_state": {"method": "r²SCAN+rVV10", "program": "our DFT code", "energy_above_hull_meV_per_atom": 26, "magnetic_order": "none"}, "notes_on_the_results": {"notes": ["Part of Y 4d lies far down, among the s bands, which pull its lower mark down to −10.6 eV, and can pull its centre too, which comes out at −4.00 eV, so neither is given as a value.", "Within 1.5 eV of the Fermi level the density of states, per eV and atom and averaged over about 0.1 eV, is highest (0.85) at the upper end of that range. Unaveraged, it is under 0.002, as in a gap or a very light band, from about −1.84 to −1.19 eV."]}, "run_times": {"this_property": ["Our DFT code, r²SCAN+rVV10 single point with density of states (11 atoms, 245 k-points, 1,521-point k-mesh for the density of states): 67 s on 16 vCPUs (AMD EPYC)."]}}